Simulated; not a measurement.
{"property": "XPS core-level shifts at a defect", "host": "monoclinic ZrO₂", "formula": "ZrO2", "space_group": "P2_1/c", "defect": "La on a site of Zr next to Ti on a site of Zr", "symbol": "La_Zr–Ti_Zr(-1)", "charge": -1, "series": ["Core-level shifts of Ti in monoclinic ZrO₂", "Core-level shifts of the host's atoms around a guest on a site of Zr next to Ti on a site of Zr in monoclinic ZrO₂"], "method": "Every value is calculated by DFT, and not measured, in the plane-wave PAW program VASP 6.6.1. The cell has 144 sites, on a lattice from r²SCAN in our DFT code, with one mean-value k-point, a cutoff of 410 eV and the PAW files La, O, Ti_sv and Zr_sv. The start is the lowest state of this charge in an earlier search of many sites, shapes and spins, in r²SCAN and HSE06. Its relaxation is in the meta-GGA r²SCAN, as a closed shell. That state's bonds, charges and core levels are used to choose at most three atoms, within 5.5 Å of the defect. On that structure, r²SCAN, the screened hybrid HSE06 and the GGA PBEsol give each one's binding energy as the difference of two total energies (ΔSCF), without and with a whole core hole. Its electron leaves the cell, the valence electrons relax, and the atoms and the other core electrons are held. The hole has no spin, and there is no spin–orbit coupling. Such an energy holds a constant of the PAW file, so only its shift is given, from a reference in the same supercell. Our own code aligns each cell with the perfect one by its far atoms' core levels, and takes out the potential of a charged defect's images, as Kumagai and Oba's point charges (Phys. Rev. B 89, 195205) in the crystal's calculated static permittivity. Bader charges are from critic2, with the smooth valence density summed in the whole density's basins, so they can differ from all-electron ones. The warm-ups start from neutral atoms' density, which in a charged cell draws a harmless warning from VASP's mixer (BRMIX).", "definitions": "A positive shift is to a higher binding energy. It's that between two peaks of one sample, with one Fermi level, in the limit of few defects. A defect that moves the Fermi level also moves all the peaks together, which isn't counted. A charged defect's own potential is counted, with no screening by free carriers or by a nearby defect of the other sign. The initial-state part is from the Kohn–Sham core level in the ground state, and the screening part is the rest, which is negative where the electrons screen the hole better than at the reference. The final state is the one that an SCF with a closed shell reached, and there are no satellites, widths or intensities. Few atoms lie beside a dilute defect, so a shift doesn't show that its peak could be seen. A small v is a vacancy.", "lab_check": "This method missed its lab check, whose mark was a mean miss of 25%. On 36 shifts of a host's atom with one or two known bonds changed, r²SCAN's mean miss was 0.63 eV, or 56% of the measured shifts' mean size (59% in HSE06 and 52% in PBEsol). Of the 34 that were measured at 0.3 eV or more, it gave 33 the right sign and 1 almost no shift, but it gave the smaller shift of Si–H in silicon the wrong sign. All are lines of O, C, Si, Ge or As, so no metal's line was checked, and none was measured at a lone defect in a bulk crystal. They are of the same bond at a surface, at an interface or in a film, where its strain, screening and charge differ. Our shift was too large in 13 of the 14 where our defect was charged (mostly O–H), and too small in 15 of the 22 where it was neutral. On 6 shifts between two forms of a guest, mostly in heavily doped or implanted samples, r²SCAN's mean miss was 2.55 eV (89%), with every sign right. Most of that miss is from two shifts in SiO₂ between forms of opposite charge, which it made about 2.5 times too large.", "known_error": "In our tests in r²SCAN, a cell about twice as large moved 35 shifts at 16 charged defects by a mean 0.02 eV (1.5% of their mean size) and at most 0.08, and 12 shifts at 6 neutral ones by a mean 0.04 eV (6%) and at most 0.15, at a deep defect in silicon. A cutoff of 600 eV with harder PAW files for the light elements moved 20 shifts by a mean 0.01 eV (0.7%). Like atoms' core levels in the perfect cells differ by up to 0.04 eV, and mostly by under 0.01, so a shift of under 0.1 eV means little. Searching 61 defects again, with three times the random moves, found a lower state at 7 of their 183 stable charges (4%).", "notes": ["La's own line isn't given, as charge that falls into its 4f shell splits that line."], "lines": [{"line": "Ti 2p", "atom": "Ti2", "which": "the defect's own Ti", "neighbours_in_r²SCAN": "6 O at 1.81 to 2.16 Å", "Bader_charge_in_r²SCAN_e": 2.31, "against": "the line of Ti_Zr(0) in the same crystal", "shift_eV": {"r²SCAN": -0.3, "HSE06": -0.3, "PBEsol": -0.29}, "agreement_between_methods": "The three methods agree on the sign. They span 0.01 eV, or 3% of their mean size.", "parts_in_r²SCAN_eV": {"initial_state": -0.49, "screening": 0.19}, "alignment_and_images_included_in_r²SCAN_eV": -0.07, "reference_sites_in_r²SCAN": [{"neighbours": "7 O at 1.88 to 2.33 Å", "Bader_charge_e": 2.31}]}, {"line": "O 1s", "atom": "O3", "which": "the O whose bonds the defect changes most, or one of several such, which is on or near a site of its own, 1.8 Å from the nearest part of the defect", "neighbours_in_r²SCAN": "1 Ti at 1.81 Å, 1 Zr at 2.16 Å and 1 La at 2.35 Å", "Bader_charge_in_r²SCAN_e": -1.21, "against": "the line of O on the same kind of site in the perfect crystal", "shift_eV": {"r²SCAN": -0.12, "HSE06": -0.11, "PBEsol": -0.13}, "shift_from_the_mean_line_of_all_its_sites_eV": {"r²SCAN": -0.35, "HSE06": -0.36, "PBEsol": -0.35}, "agreement_between_methods": "The three methods agree on the sign. They span 0.02 eV, or 17% of their mean size.", "parts_in_r²SCAN_eV": {"initial_state": 0.08, "screening": -0.2}, "alignment_and_images_included_in_r²SCAN_eV": -0.13, "reference_sites_in_r²SCAN": [{"share": 0.5, "neighbours": "4 Zr at 2.15 to 2.27 Å", "Bader_charge_e": -1.36, "shift_from_the_mean_eV": 0.22}, {"is_this_atom's": true, "share": 0.5, "neighbours": "3 Zr at 2.05 to 2.16 Å", "Bader_charge_e": -1.3, "shift_from_the_mean_eV": -0.22}]}, {"line": "O 1s", "atom": "O15", "which": "of the O at and around the defect, the one with the largest initial-state shift, which is on or near a site of its own, 2.8 Å from the nearest part of the defect", "neighbours_in_r²SCAN": "3 Zr at 2.04 to 2.13 Å", "Bader_charge_in_r²SCAN_e": -1.31, "against": "the line of O on the same kind of site in the perfect crystal", "shift_eV": {"r²SCAN": -0.83, "HSE06": -0.87, "PBEsol": -0.79}, "shift_from_the_mean_line_of_all_its_sites_eV": {"r²SCAN": -0.6, "HSE06": -0.62, "PBEsol": -0.57}, "agreement_between_methods": "The three methods agree on the sign. They span 0.08 eV, or 10% of their mean size.", "parts_in_r²SCAN_eV": {"initial_state": -0.79, "screening": -0.04}, "alignment_and_images_included_in_r²SCAN_eV": -0.12, "reference_sites_in_r²SCAN": [{"is_this_atom's": true, "share": 0.5, "neighbours": "4 Zr at 2.15 to 2.27 Å", "Bader_charge_e": -1.36, "shift_from_the_mean_eV": 0.22}, {"share": 0.5, "neighbours": "3 Zr at 2.05 to 2.16 Å", "Bader_charge_e": -1.3, "shift_from_the_mean_eV": -0.22}]}], "structure_in_r²SCAN": {"shape": "One La lies on a 7-fold site of Zr, with 7 O at 2.25 to 2.48 Å. One Ti lies on a 7-fold site of Zr, with 6 O at 1.81 to 2.16 Å. Those two atoms are 3.76 Å apart.", "largest_force_eV_per_Å": 0.03, "nearest_and_most_shifted_atoms": {"columns": "atom, x, y and z (Å from the defect's middle), Bader charge (e), and initial-state shift (eV; O 1s, Ti 2p and Zr 3d) from its own site in the perfect crystal, or for one of the defect's own atoms from its reference", "rows": ["La1 1.340 -1.298 -0.248 +2.15 –", "Ti2 -1.340 1.299 0.248 +2.31 -0.49", "O3 -0.598 -0.052 -0.703 -1.21 +0.08", "O4 0.247 2.311 0.450 -1.24 +0.21", "O5 -0.606 0.501 1.961 -1.28 +0.11", "O6 -2.079 2.520 -1.214 -1.33 -0.11", "O7 -2.924 0.129 1.043 -1.35 -0.18", "O8 -2.500 2.742 1.355 -1.34 -0.09", "O9 0.264 -3.144 0.460 -1.29 -0.48", "O10 2.284 0.216 1.234 -1.35 -0.28", "O11 0.606 -2.119 -2.342 -1.30 -0.42", "O12 2.694 0.242 -1.576 -1.35 -0.23", "O13 3.114 -2.594 -1.372 -1.36 -0.39", "O14 2.679 -2.540 1.431 -1.35 -0.36", "O15 -2.834 -0.051 -1.760 -1.31 -0.79", "Zr16 1.095 1.639 2.355 +2.65 -0.16", "Zr17 -1.094 -0.959 -2.598 +2.64 -0.31", "Zr18 -3.259 1.575 -2.923 +2.65 -0.34", "Zr19 -1.457 -4.079 0.128 +2.64 -0.29"]}, "references": {"Ti_Zr(0)": "One Ti lies on a 7-fold site of Zr, with 7 O at 1.88 to 2.33 Å."}, "primitive_cell_Å": ["5.1534 0.0000 -0.0098", "0.0000 5.2249 0.0000", "-0.8617 0.0000 5.2606"], "supercell_matrix": [[-1, -2, -1], [1, -2, 1], [-2, 1, 1]], "nearest_image_Å": 12.5}, "run_times": ["r²SCAN relaxation in VASP, with core levels and a triplet's single point, 2 runs (144 atoms): 872 to 1,698 s each on 16 vCPUs (AMD EPYC, Intel Xeon).", "r²SCAN relaxation of the perfect cell in VASP, with core levels and Bader charges (144 atoms): 405 s on 16 vCPUs (AMD EPYC).", "r²SCAN single point in VASP, and its Bader charges in critic2, 3 runs (144 atoms): 231 to 534 s each on 16 vCPUs (AMD EPYC).", "r²SCAN single points without a core hole and with each, in VASP, from a semilocal warm-up, 3 runs (144 atoms): 598 to 1,448 s each on 16 vCPUs (AMD EPYC, Intel Xeon).", "HSE06 single point without a core hole, in VASP, from a semilocal warm-up, 3 runs (144 atoms): 667 to 1,609 s each on 16 vCPUs (AMD EPYC, Intel Xeon).", "HSE06 single point with a core hole, in VASP, from a semilocal warm-up, 6 runs (144 atoms): 1,145 to 14,156 s each on 16 vCPUs (AMD EPYC, Intel Xeon).", "PBEsol single points without a core hole and with each, in VASP, from a semilocal warm-up, 3 runs (144 atoms): 289 to 886 s each on 16 vCPUs (AMD EPYC, Intel Xeon).", "PBEsol single point without a core hole, in VASP, from a semilocal warm-up (144 atoms): 140 s on 16 vCPUs (AMD EPYC)."]}